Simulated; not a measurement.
{"step": "cyclo[CCCHCH(O)CH]* → CHCCCHCHO*", "face": "Ir(100)", "about": "Part of a network of reactions for the thermal atomic layer deposition of Ir on itself. The slab was cut from the crystal at rev-vdW-DF2's lattice (a = 3.859 Å), and is 7.7 Å thick, with its lowest 60% of atoms held. In rev-vdW-DF2 its surface energy is 22% above that of the lowest face that was tried, (111). In rev-vdW-DF2's tests of this slab with Cl, CO and an adatom, a finer k-mesh than the energies' moved an energy of adsorption by up to 0.009 eV (0.5%), a wider cell (where the site was the same) by 0.02 eV (0.9%), and more held layers by 0.06 eV (3.3%), where the percentages are of those energies' mean size. This face is as it was cut. A real clean Ir(100) takes on a denser, nearly hexagonal top layer, which many adsorbates undo, and which wasn't calculated.", "method": "Plane-wave PAW DFT in our DFT code. rev-vdW-DF2 made the structures and vibrations, from starts that learned potentials proposed, and r²SCAN+rVV10, optB88-vdW and RPBE are single points on those structures. optB88-vdW is close kin to rev-vdW-DF2, so their agreement shows little, and RPBE has no dispersion, so it binds large fragments too weakly. A star marks what is adsorbed. Each fragment is alone in its cell on a clean face, where a film that grows is crowded and rough. Energies are electronic, with no zero-point energy unless they say so. The slab is Ir80, with its lowest 48 atoms held, in a cell of 1.19 nm² by 25 Å, with a dipole correction. Its k-mesh is 2×2 shifted for structures and 3×3 shifted for energies, which are extrapolated from a Gaussian smearing of 0.2 eV. Each energy had a search for lower electronic states. rev-vdW-DF2's also tested for a magnet, and the other methods have spin only where it found one. Wavenumbers are with the slab held still, so by the reduced mass the stretch of a bond to one of its atoms is too low, by up to about half where that atom is much the lighter. Reactants and products are each at their lowest found, and apart, from runs that aren't among those timed here. Atoms count as bonded within 1.22 times the sum of their covalent radii plus 0.1 Å, and hollows of different stacking aren't told apart.", "search": "The learned potential PET-MAD began 18 scans and 40 guesses with the bonds half made, and refined the lowest, which it also tried at 24 other places. Another learned potential climbed from 32 copies of the lowest tops. DFT tried 1 of the lowest paths, and a lower one may exist. Moves between sites and conformers are taken to be faster than the step. One calculator jumped between all these structures, which is the likely cause of any warning on its trajectory's energy.", "known_errors": ["Against 15 barriers of small molecules on Ru, Rh, Ir and NiAl, derived from measurements (three are those of functionals that match molecular beams, one of them RPBE), the mean absolute error was 0.41 eV (46% of the mean size) in rev-vdW-DF2, 0.50 (55%) in r²SCAN+rVV10, 0.35 (39%) in optB88-vdW and 0.16 (18%) in RPBE. On average rev-vdW-DF2 put the 7 from the gas 0.56 eV (77%) too low, the 5 splittings on the surface 0.29 eV (31%) too low and the 3 recombinations 0.28 eV (22%) too high. In rev-vdW-DF2, 29 differences between them of over 0.2 eV (0.87 on average) were 58% off, and 86% had the right sign. So rev-vdW-DF2 missed our pass mark (0.2 eV and 25%, with differences under 50% off and 85% right in sign). RPBE met it. Trends between faces are barely tested. No measured case had a halogen, a precursor or a large ligand, or was on Mo or a silicide.", "A random 162 steps were searched again on PET-MAD alone, about three times as hard and from another seed. In rev-vdW-DF2 its top was over 0.1 eV lower (about 14% of a typical barrier) in 24, and that much higher in 11. Only 10 of the lower ones were converged saddles that lead to the products, and those were at most 0.5 eV lower.", "As a test of the program alone, VASP made r²SCAN+rVV10 single points on the same structures for 1099 steps of smaller fragments without spin. Its barriers differed from our DFT code's by a mean 0.004 eV (0.6% of their mean size), and by at most 0.03."], "outcome": "The top is a saddle that was converged on DFT's forces, with a negative curvature along its mode. DFT relaxations from its two sides gave the structures before and after it. Those could stop at 0.05 eV/Å, so either may be a shelf and no true minimum.", "top_above_the_reactants_eV": {"rev-vdW-DF2": 1.05, "r²SCAN+rVV10": 1.13, "optB88-vdW": 1.01, "RPBE": 0.94, "range": "0.19 eV, 18% of their mean size (0.12 eV without RPBE)"}, "reaction_energy_eV": {"rev-vdW-DF2": -0.38, "r²SCAN+rVV10": -0.46, "optB88-vdW": -0.36, "RPBE": -0.45, "range": "0.10 eV, 24% of their mean size (0.10 eV without RPBE)", "signs": "agree"}, "rates": {"about": "By transition-state theory, at kT/h over the highest in free energy of the top and the two sides, with no tunnelling, diffusion or count of equivalent paths. Where two fragments meet, a constant is per site, and is to be multiplied by both coverages. The adsorbate's atoms vibrate harmonically on a rigid slab, with imaginary modes and those under 50 cm⁻¹ raised to that, which understates the entropy of what is loosely bound.", "°C": [200, 300, 400], "forward": {"rev-vdW-DF2_zero_point_change_to_the_top_eV": -0.1, "rev-vdW-DF2_prefactor_over_the_top_at_300_°C_per_s": "2.5e+13", "log10_rate_constant_per_s": {"rev-vdW-DF2": [3.2, 5.1, 6.4], "r²SCAN+rVV10": [2.4, 4.4, 5.8], "optB88-vdW": [3.6, 5.4, 6.7], "RPBE": [4.4, 6.1, 7.2], "range": [2.0, 1.7, 1.4], "range_without_RPBE": [1.2, 1.0, 0.9]}}, "backward": {"rev-vdW-DF2_zero_point_change_to_the_top_eV": -0.03, "rev-vdW-DF2_prefactor_over_the_top_at_300_°C_per_s": "5.3e+12", "log10_rate_constant_per_s": {"rev-vdW-DF2": [-2.3, 0.3, 2.2], "r²SCAN+rVV10": [-4.0, -1.0, 1.0], "optB88-vdW": [-1.6, 0.9, 2.7], "RPBE": [-1.8, 0.7, 2.5], "range": [2.4, 1.9, 1.7], "range_without_RPBE": [2.4, 1.9, 1.7]}}}, "in_rev-vdW-DF2": {"apart": {"cyclo[CCCHCH(O)CH]*": "O to 2 Ir; C to 1 Ir (×2); C to 2 Ir (×2)", "CHCCCHCHO*": "C to 2 Ir (×3); C to 1 Ir (×2); O to 1 Ir"}, "along_the_path": {"before": {"eV_against_the_top_on_the_structures_mesh": -1.04, "parting_C2–C4_Å": 1.54, "bonded": "O to 2 Ir; C to 1 Ir (×2); C to 2 Ir (×2)"}, "top": {"eV_against_the_top_on_the_structures_mesh": 0.0, "parting_C2–C4_Å": 2.31, "bonded": "O to 1 Ir; C to 1 Ir (×2); C to 2 Ir (×2)"}, "after": {"eV_against_the_top_on_the_structures_mesh": -0.45, "parting_C2–C4_Å": 3.99, "bonded": "O to 1 Ir; C to 2 Ir (×3); C to 1 Ir"}}, "at_the_top": {"bonds_to_the_slab_Å": {"O1–Ir(s)": [2.14], "C4–Ir(s)": [1.98], "C6–Ir(s)": [2.07, 2.19], "C7–Ir(s)": [2.04, 2.18], "C8–Ir(s)": [2.1]}, "own_bonds_Å": {"O1–C2": 1.29, "C2–H3": 1.1, "C4–H5": 1.09, "C4–C6": 1.42, "C6–C7": 1.46, "C2–C8": 1.51, "C7–C8": 1.46, "C8–H9": 1.1}, "bader_charge_e": -0.74, "bader_charges_e": {"O1": -1.02, "C2": 0.73, "H3": 0.07, "C4": -0.23, "H5": 0.11, "C6": -0.18, "C7": -0.2, "C8": -0.1, "H9": 0.08}, "work_function_eV": {"clean": 5.81, "with_it": 5.1}, "d_band_centre_of_the_bonded_atoms_when_clean_eV": -2.02, "largest_move_of_a_slab_atom_Å": 0.17, "wavenumbers_cm-1": "357i 141 221 249 290 328 425 449 465 510 579 622 630 757 787 837 865 907 987 1121 1208 1242 1267 1313 2946 3003 3106", "structure_Å": "O1 0.00 0.00 2.10; C2 -0.10 -1.19 2.61; H3 -0.40 -1.19 3.67; C4 -2.04 -2.32 2.05; H5 -2.73 -2.10 2.86; C6 -1.42 -3.47 1.51; C7 0.04 -3.50 1.50; C8 0.71 -2.34 2.07; H9 1.70 -2.44 2.52; Ir(s) 0.62 0.59 0.14; Ir(s) -2.16 -1.97 0.10; Ir(s) -2.11 -4.84 0.12; Ir(s) 0.67 -4.85 0.11; Ir(s) 0.72 -2.08 -0.01"}}, "run_times": ["a search for a fragment's poses with the learned potential PET-MAD (89 atoms): 764 s on 16 vCPUs (Intel Xeon).", "a search for a step's saddles with the learned potential PET-MAD (89 atoms): 637 s on 16 vCPUs (AMD EPYC).", "rev-vdW-DF2 search for a saddle and its ends in our DFT code, with the learned potential PET-MAD choosing the steps (89 atoms): 620 s on 16 vCPUs (AMD EPYC).", "rev-vdW-DF2 relaxation of a slab in our DFT code (80 atoms): 58 s on 16 vCPUs (Intel Xeon).", "rev-vdW-DF2 single point on a slab in our DFT code, with a search for lower electronic states, 3 runs (80 to 89 atoms): 29 to 641 s each on 16 vCPUs (AMD EPYC).", "r²SCAN+rVV10 single point on a slab in our DFT code, with a search for lower electronic states, 2 runs (80 to 89 atoms): 193 to 472 s each on 16 vCPUs (AMD EPYC, Intel Xeon).", "optB88-vdW single point on a slab in our DFT code, with a search for lower electronic states, 2 runs (80 to 89 atoms): 49 to 83 s each on 16 vCPUs (AMD EPYC).", "RPBE single point on a slab in our DFT code, with a search for lower electronic states, 2 runs (80 to 89 atoms): 56 to 62 s each on 16 vCPUs (AMD EPYC).", "searches for saddles and their ends with a learned potential, and not DFT (89 atoms): 20 s on one shared H100.", "rev-vdW-DF2 force constants of an adsorbate by finite differences in our DFT code, 2 runs (89 atoms): 566 to 1,211 s each on 16 vCPUs (AMD EPYC, Intel Xeon)."]}